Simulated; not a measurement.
{"material": "ZnO with Ce on 4.17% of the cation sites and compensating vacancies on 4.17% of the cation sites, stress-free", "series": ["ZnO with 2 X on cation sites and 2 cation vacancies, in a cell of 48 formula units, stress-free: the element X changes", "ZnO with n Ce on cation sites and n cation vacancies, in a cell of 48 formula units, stress-free: the number n changes"], "method": "Plane-wave PAW DFT in our DFT code, with static nuclei, in a neutral periodic cell of 48 formula units, Zn44Ce2O48. Structures were searched with the learned potential PET-MAD, which also proposed the steps, and relaxed on r²SCAN+rVV10's forces at the k-point (¼, ¼, ¼). Values in r²SCAN, PBEsol and LDA are each relaxed again in that functional, on its own lattice, and HSE06's are single points on the r²SCAN+rVV10 structures. Energies, gaps and charges are taken on four k-points that include Γ, after a search for lower electronic states, which also tries spin in the main method, and in the others if the gap is narrow. A gap is between the last filled and the first empty level there, a defect's included. The smooth cutoff is centred at 570 eV, or 510 eV in HSE06. The cell's size and c/a are free, and it keeps its hexagonal or cubic shape. The cations are in one fixed quasi-random arrangement. Coordinations are Hoppe's effective ones, with their weighted bond lengths. PET-MAD tried each compensating vacancy or guest anion on each site in turn, separately in each stress-free phase. The layered structure is the wurtzite's own cell, relaxed with each column's mean buckling held at zero, so it needn't be a minimum. Rock salt and zinc blende have a quasi-random arrangement of their own. Two cells' levels are lined up by the mean electrostatic potential at their O atoms. There is no vibrational, surface or interface energy.", "known_errors": ["The checks against measurements give mean differences, for r²SCAN+rVV10 unless another method is named. Our marks were set beforehand. A value's is in brackets, and changes between compositions or stresses have to be within 50% of their size, with 80% going the right way.", "The lattice constant a, against AlScN and GaScN films: 0.8% off on 13 values (mark 1%); the changes are 31% off; 9 of 9 go the right way. This met our marks.", "The ratio c/a, against AlScN, AlBN, GaScN and ZnMgO films: 0.9% off on 20 values (mark 1.5%); the changes are 33% off; 12 of 12 go the right way. This met our marks.", "The HSE06 gap, against AlScN, AlBN, AlYN and ZnMgO films: 12% off on 13 values (mark 10%); the changes are 39% off; 7 of 8 go the right way. This missed our marks.", "The dopant's share past which rock salt is lower than wurtzite, against where it first appears in films: 33% off on 4 values (mark 25%). This missed our marks. It's 49% against 35 to 40% in AlScN, 37% against 58% in ZnMgO, and 19% against 30% in AlCrN.", "Other dopants weren't checked, nor the effects of vacancies or strain.", "VASP's r²SCAN+rVV10 differs by 1% on 7 energies (of 339 meV per formula unit on average).", "In undoped crystals, on 33 energies (of 350 meV per formula unit on average), the differences from the RPA are 3% for r²SCAN+rVV10, 5% for r²SCAN, 9% for PBEsol, 6% for LDA and 4% for HSE06.", "A doped cell's stress-free phases are searched twice, the second time harder. So a lower form may remain.", "Another quasi-random arrangement of the dopants changed 36 energies between phases by 5% on average, and 27 meV per formula unit at most."], "energy_over_the_wurtzite_phase_meV_per_formula_unit": {"layered hexagonal (held flat)": {"r²SCAN+rVV10": 114.4, "r²SCAN": 123.5, "PBEsol": 124.9, "LDA": 128.4, "HSE06": 134.0, "methods_agree_on_the_sign": "yes"}, "rock salt": {"r²SCAN+rVV10": 120.3, "r²SCAN": 168.8, "PBEsol": 179.7, "LDA": 172.4, "HSE06": 217.8, "methods_agree_on_the_sign": "yes"}, "zinc blende": {"r²SCAN+rVV10": 18.5, "r²SCAN": 18.9, "PBEsol": 15.8, "LDA": 15.8, "HSE06": 22.7, "methods_agree_on_the_sign": "yes"}}, "lowest_of_these": {"r²SCAN+rVV10": "wurtzite", "r²SCAN": "wurtzite", "PBEsol": "wurtzite", "LDA": "wurtzite", "HSE06": "wurtzite"}, "changes": {"from": "ZnO, stress-free", "the layered hexagonal (held flat) phase's energy over the wurtzite phase's, in meV per formula unit": {"r²SCAN+rVV10": 6.8, "r²SCAN": 4.7, "PBEsol": 3.2, "LDA": 4.0, "HSE06": 2.8, "methods_agree_on_the_sign": "yes"}, "the rock salt phase's energy over the wurtzite phase's, in meV per formula unit": {"r²SCAN+rVV10": -31.4, "r²SCAN": -37.1, "PBEsol": -44.5, "LDA": -44.3, "HSE06": -45.6, "methods_agree_on_the_sign": "yes"}, "the zinc blende phase's energy over the wurtzite phase's, in meV per formula unit": {"r²SCAN+rVV10": 1.1, "r²SCAN": 0.9, "PBEsol": 1.8, "LDA": 2.6, "HSE06": -0.2, "methods_agree_on_the_sign": "too close to tell"}, "the wurtzite phase's gap, in eV": {"r²SCAN+rVV10": 0.15, "r²SCAN": 0.08, "PBEsol": 0.22, "LDA": 0.23, "HSE06": 0.15, "methods_agree_on_the_sign": "yes"}, "the wurtzite phase's last filled and first empty levels, in eV": {"HSE06": [0.05, 0.21]}}, "phases": {"wurtzite": {"search": "PET-MAD relaxed 171 starts, of which 163 kept this phase, and r²SCAN+rVV10 refined 4.", "r²SCAN+rVV10": {"a_A": 3.217, "c_A": 5.23, "c_over_a": 1.626, "mean_u": 0.3729, "least_and_most_buckling_of_a_column_A": [0.64, 0.8], "volume_per_cation_site_A3": 23.43, "by_element": {"Zn": {"coordination": 4.0, "bond_A": 1.965, "bader_charge_e": 1.29}, "Ce": {"coordination": 5.0, "bond_A": 2.239, "bader_charge_e": 2.35}, "O": {"coordination": 3.8, "bond_A": 1.972, "bader_charge_e": -1.28}}}, "r²SCAN": {"a_A": 3.228, "c_A": 5.246}, "PBEsol": {"a_A": 3.221, "c_A": 5.243}, "LDA": {"a_A": 3.179, "c_A": 5.183}, "gap_eV": {"r²SCAN+rVV10": 1.36, "r²SCAN": 1.34, "PBEsol": 0.94, "LDA": 1.04, "HSE06": 2.72}, "lowest_sites_found": [{"what": "cation vacancy", "bonded_sites": ["O", "O", "O", "O"], "nearest_dopant_A": 3.2, "nearest_vacancy_A": 3.2}, {"what": "cation vacancy", "bonded_sites": ["O", "O", "O", "O"], "nearest_dopant_A": 3.2, "nearest_vacancy_A": 3.2}]}, "layered hexagonal (held flat)": {"r²SCAN+rVV10": {"a_A": 3.425, "c_A": 4.448, "c_over_a": 1.299, "mean_u": 0.5, "least_and_most_buckling_of_a_column_A": [0.0, 0.0], "volume_per_cation_site_A3": 22.59, "by_element": {"Zn": {"coordination": 4.4, "bond_A": 2.02, "bader_charge_e": 1.31}, "Ce": {"coordination": 3.9, "bond_A": 2.148, "bader_charge_e": 2.3}, "O": {"coordination": 4.2, "bond_A": 2.026, "bader_charge_e": -1.3}}}, "r²SCAN": {"a_A": 3.431, "c_A": 4.481}, "PBEsol": {"a_A": 3.423, "c_A": 4.488}, "LDA": {"a_A": 3.386, "c_A": 4.414}, "gap_eV": {"r²SCAN+rVV10": 1.38, "r²SCAN": 1.41, "PBEsol": 1.09, "LDA": 1.13, "HSE06": 2.78}, "last_filled_and_first_empty_levels'_shifts_from_the_wurtzite_phase_eV": {"HSE06": [-0.1, -0.04]}}, "rock salt": {"search": "PET-MAD relaxed 171 starts, of which 171 kept this phase, and r²SCAN+rVV10 refined 8.", "r²SCAN+rVV10": {"a_A": 4.282, "volume_per_cation_site_A3": 19.63, "by_element": {"Ce": {"coordination": 5.6, "bond_A": 2.234, "bader_charge_e": 2.31}, "Zn": {"coordination": 5.9, "bond_A": 2.126, "bader_charge_e": 1.33}, "O": {"coordination": 5.7, "bond_A": 2.13, "bader_charge_e": -1.32}}}, "r²SCAN": {"a_A": 4.296}, "PBEsol": {"a_A": 4.292}, "LDA": {"a_A": 4.24}, "gap_eV": {"r²SCAN+rVV10": 1.35, "r²SCAN": 1.34, "PBEsol": 1.07, "LDA": 1.15, "HSE06": 2.9}, "last_filled_and_first_empty_levels'_shifts_from_the_wurtzite_phase_eV": {"HSE06": [0.1, 0.28]}, "lowest_sites_found": [{"what": "cation vacancy", "bonded_sites": ["O", "O", "O", "O", "O", "O"], "nearest_dopant_A": 3.0, "nearest_vacancy_A": 3.0}, {"what": "cation vacancy", "bonded_sites": ["O", "O", "O", "O", "O", "O"], "nearest_dopant_A": 3.0, "nearest_vacancy_A": 3.0}]}, "zinc blende": {"search": "PET-MAD relaxed 171 starts, of which 171 kept this phase, and r²SCAN+rVV10 refined 8.", "r²SCAN+rVV10": {"a_A": 4.541, "volume_per_cation_site_A3": 23.41, "by_element": {"Zn": {"coordination": 4.0, "bond_A": 1.965, "bader_charge_e": 1.28}, "Ce": {"coordination": 4.8, "bond_A": 2.229, "bader_charge_e": 2.36}, "O": {"coordination": 3.8, "bond_A": 1.97, "bader_charge_e": -1.27}}}, "r²SCAN": {"a_A": 4.557}, "PBEsol": {"a_A": 4.549}, "LDA": {"a_A": 4.493}, "gap_eV": {"r²SCAN+rVV10": 1.25, "r²SCAN": 1.23, "PBEsol": 0.86, "LDA": 0.94, "HSE06": 2.61}, "last_filled_and_first_empty_levels'_shifts_from_the_wurtzite_phase_eV": {"HSE06": [-0.01, -0.12]}, "lowest_sites_found": [{"what": "cation vacancy", "bonded_sites": ["O", "O", "O", "O"], "nearest_dopant_A": 3.2, "nearest_vacancy_A": 3.2}, {"what": "cation vacancy", "bonded_sites": ["O", "O", "O", "O"], "nearest_dopant_A": 3.2, "nearest_vacancy_A": 3.2}]}}, "r²SCAN+rVV10_structure_of_the_wurtzite_phase": {"cell_A": [[9.65, 0.0, 0.0], [0.0, 11.142, 0.0], [0.0, 0.0, 10.46]], "fractional_positions": {"Zn": "0.9970 0.0067 0.9993; 0.1680 0.2534 0.9932; 0.9987 0.1753 0.2479; 0.1606 0.4206 0.2506; 0.0129 0.0015 0.4968; 0.1758 0.2495 0.4949; 0.0021 0.1711 0.7468; 0.1700 0.4166 0.7434; 0.0008 0.5047 0.9982; 0.1611 0.7544 0.9960; 0.9877 0.6724 0.2544; 0.1618 0.9238 0.2455; 0.0081 0.5047 0.4973; 0.0122 0.6706 0.7456; 0.1636 0.9214 0.7553; 0.3308 0.0082 0.9937; 0.4985 0.2512 0.9940; 0.3284 0.1756 0.2528; 0.4969 0.4154 0.2482; 0.5020 0.2463 0.4963; 0.3355 0.1594 0.7332; 0.5002 0.4147 0.7515; 0.3310 0.4990 0.0001; 0.4977 0.7542 0.9881; 0.3046 0.6686 0.2411; 0.4879 0.9400 0.2407; 0.3436 0.5052 0.4935; 0.3365 0.6601 0.7579; 0.5096 0.9224 0.7570; 0.6695 0.0065 0.0001; 0.8323 0.2555 0.9993; 0.6661 0.1731 0.2507; 0.8289 0.4253 0.2493; 0.6679 0.9922 0.4953; 0.8385 0.2461 0.4982; 0.6702 0.1697 0.7455; 0.8389 0.4209 0.7543; 0.6643 0.5088 0.0014; 0.8282 0.7515 0.0000; 0.8341 0.9237 0.2504; 0.6792 0.4835 0.5134; 0.8747 0.7559 0.5110; 0.6663 0.6732 0.7329; 0.8368 0.9219 0.7512", "Ce": "0.3363 0.8320 0.5273; 0.6177 0.6934 0.3065", "O": "0.9956 0.0080 0.1866; 0.1637 0.2570 0.1814; 0.0059 0.1673 0.4354; 0.1760 0.4202 0.4376; 0.0028 0.0038 0.6859; 0.1696 0.2501 0.6845; 0.9981 0.1718 0.9355; 0.1652 0.4206 0.9328; 0.9965 0.5063 0.1861; 0.1499 0.7581 0.1825; 0.0174 0.6652 0.4342; 0.1742 0.9175 0.4299; 0.0034 0.5033 0.6878; 0.1813 0.7561 0.6874; 0.9960 0.6710 0.9357; 0.1637 0.9221 0.9400; 0.3229 0.0120 0.1804; 0.4996 0.2523 0.1825; 0.3390 0.1727 0.4335; 0.5119 0.4175 0.4365; 0.3372 0.9887 0.6835; 0.5022 0.2502 0.6859; 0.3328 0.1710 0.9257; 0.4999 0.4205 0.9401; 0.3305 0.5024 0.1877; 0.4703 0.7672 0.1732; 0.3834 0.6636 0.4140; 0.5292 0.8854 0.4147; 0.3376 0.5009 0.6829; 0.4916 0.7571 0.6886; 0.3283 0.6674 0.9420; 0.5006 0.9244 0.9412; 0.6659 0.0059 0.1877; 0.8304 0.2579 0.1877; 0.6712 0.1613 0.4383; 0.8433 0.4123 0.4368; 0.6702 0.0020 0.6841; 0.8358 0.2550 0.6871; 0.6679 0.1707 0.9345; 0.8306 0.4229 0.9425; 0.6590 0.5142 0.1944; 0.8151 0.7547 0.1927; 0.7052 0.6552 0.4764; 0.8432 0.9166 0.4383; 0.6678 0.4996 0.6976; 0.8423 0.7555 0.6955; 0.6630 0.6721 0.9298; 0.8328 0.9196 0.9398"}}, "run_times": ["one phase's search with PET-MAD, and its r²SCAN+rVV10 relaxations in our DFT code, 6 runs (94 atoms): 438 to 2,022 s each on 8 vCPUs (AMD EPYC 9755, Intel Xeon).", "one route's r²SCAN+rVV10 relaxations and elastic bands in our DFT code, with starts and steps from PET-MAD (94 atoms): 728 s on 8 vCPUs (AMD EPYC 9755).", "r²SCAN+rVV10 single points in our DFT code, with a search for lower electronic states and Bader charges (94 atoms): 986 s on 8 vCPUs (AMD EPYC 9755).", "the phases, bands and saddle relaxed again in r²SCAN, in our DFT code, with steps from PET-MAD (94 atoms): 857 s on 8 vCPUs (AMD EPYC 9755).", "r²SCAN single points in our DFT code, with a search for lower electronic states (94 atoms): 477 s on 8 vCPUs (AMD EPYC 9755).", "the phases, bands and saddle relaxed again in PBEsol, in our DFT code, with steps from PET-MAD (94 atoms): 710 s on 8 vCPUs (AMD EPYC 9755).", "PBEsol single points in our DFT code, with a search for lower electronic states (94 atoms): 332 s on 8 vCPUs (AMD EPYC 9755).", "the phases, bands and saddle relaxed again in LDA, in our DFT code, with steps from PET-MAD (94 atoms): 473 s on 8 vCPUs (AMD EPYC 9755).", "LDA single points in our DFT code, with a search for lower electronic states (94 atoms): 587 s on 8 vCPUs (AMD EPYC 9755).", "HSE06 single points in our DFT code, with a search for lower electronic states (94 atoms): 60 s on one H100."]}